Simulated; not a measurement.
{"formula": "Ba3LaTi2O9", "space_group": "P-3m1", "property": "band gap", "method": {"name": "HSE06, without phonons or spin–orbit coupling", "program": "The DFT code, with its own PAW data", "known_error": "We have no test on such magnets, and in our tests on 44 magnetic insulators of 3d metals HSE06 missed the measured gap by 0.7 eV on average."}, "notes": ["The remaining notes are on the crystal's structure and ground state.", "r²SCAN can give a metal moments that are too large, or that the real one lacks, and can choose the wrong order."], "caution": "The crystal's structure or ground state is in some doubt; see the notes after the results.", "structure": {"cell": {"a": 5.895, "c": 7.529}, "sites": [["Ba", "1a", 0, 0, 0], ["Ba", "2d", "1/3", "2/3", 0.293], ["La", "1b", 0, 0, 0.5], ["Ti", "2d", "1/3", "2/3", 0.83], ["O", "3e", 0.5, 0, 0], ["O", "6i", 0.1777, 0.8223, 0.6993]], "relaxed_in": "r²SCAN", "starting_structure": "a calculated one from the Alexandria database"}, "values": {"band_gap_eV": 0.22, "gap_type": null, "least_direct_gap_eV": null, "sizes_of_the_largest_moments_within_atomic_spheres_μB": {"O": 0.59}}, "ground_state": {"method": "r²SCAN", "program": "dft", "energy_above_hull_meV_per_atom": 94, "band_gap_eV": 0.0, "magnetic_order": "ferromagnetic", "kind_of_order_is_decided_in_this_method": false}, "notes_on_the_results": {"notes": ["By itself the majority spin has a gap of 4.29 eV, and the minority spin one of 0.22.", "The band edges were sought over the whole zone, but the least direct gap wasn't.", "HSE06's state is the lowest that the DFT code found in a search among other orbitals, spin states and valences, in the ground state's cell and magnetic order.", "It lies 3.1 meV per atom below the state that HSE06 reaches without a search, which over the whole zone has no gap, or one under 0.05 eV.", "Atoms of O whose moments are alike in size in r²SCAN, at about 0.24 μB, have from 0.13 to 0.59 μB in it.", "Its electrons have less symmetry than the structure, which wasn't relaxed in that state.", "A distortion would probably widen the gap.", "The search can miss a lower state, and doesn't try orders of the charges or orbitals that need a larger cell.", "The gap is from a k-mesh of 100 points, and changes by under 1% on one of 294.", "The remaining notes are on the crystal's structure and ground state.", "The magnetic order is undecided, since the lowest states are too close to rank with confidence.", "The ground state's Fermi level lies about 0.2 eV below a gap of about 3.0 eV, with 1 hole between them for every 15 atoms. The crystal's carriers and moments are those of holes in its anions' p bands. A functional without exact exchange spreads such holes too far, and so can a hybrid on the same symmetric structure. A real crystal would probably trap them, on single anions or in bonds between two, and not be a magnetic metal."]}, "run_times": {"this_property": ["HSE06 single point (15 atoms, 100 k-points, spin-polarised): 66 s on 16 vCPUs (Intel Xeon).", "HSE06 search for a lower state of the electrons (15 atoms, 100 k-points, spin-polarised): 28 min on 16 vCPUs (Intel Xeon).", "HSE06 single point with a search for the band edges (15 atoms, 100 k-points, spin-polarised): 68 s on 16 vCPUs (Intel Xeon).", "HSE06 single point with a search for the band edges, on a denser k-mesh (15 atoms, 294 k-points, spin-polarised): 3.5 min on 16 vCPUs (Intel Xeon).", "HSE06 single point, repeated for the band edges of the state without a search (15 atoms, 100 k-points, spin-polarised): 2.0 min on 16 vCPUs (Intel Xeon).", "HSE06 single point for the band edges of the state without a search (15 atoms, 100 k-points, spin-polarised): 1.7 min on 16 vCPUs (Intel Xeon).", "Together these used 10 vCPU-hours."]}}